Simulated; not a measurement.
{"formula": "C8H6N2", "space_group": "P2_12_12_1", "property": "electric field gradients and quadrupole couplings", "method": {"name": "r²SCAN+rVV10", "program": "dft", "known_error": "In our tests on 74 crystals, 83 quadrupole couplings of various elements lay typically 10% from the measured ones, and within 25% four times in five, though small ones can be far off."}, "notes": ["The gradients are for atoms at rest. Vzz is the tensor's principal value of largest size. A coupling is the size of eQVzz/h, for the isotope's tabulated quadrupole moment Q (Stone, IAEA, INDC(NDS)-0833, 2021). A site's number counts its element's sites in the structure's order.", "Our tests had no ²H, and no ¹⁴N in a molecule. Where water or a CH₃, NH₃ or NH₄ group turns, a measured coupling is an average, and can be far smaller.", "The remaining notes are on the crystal's structure and ground state.", "In a crystal of molecules, the gap in r²SCAN+rVV10 was typically 35 to 45% narrower than by G₀W₀ in our tests."], "caution": "Some of these results are doubtful; see the notes after them.", "structure": {"cell": {"a": 3.759, "b": 7.019, "c": 22.793}, "sites": [["C", "4a", -0.0092, 0.1474, 0.3562], ["C", "4a", -0.0936, 0.9088, 0.454], ["C", "4a", 0.196, 0.3419, 0.1018], ["C", "4a", 0.1484, 0.4623, 0.1517], ["C", "4a", 0.0885, 0.2086, 0.4111], ["C", "4a", 0.1254, 0.77, 0.7102], ["C", "4a", 0.0763, 0.8884, 0.6607], ["C", "4a", 0.0501, 0.0872, 0.46], ["H", "4a", 0.0148, 0.2383, 0.3178], ["H", "4a", 0.0462, 0.8229, 0.753], ["H", "4a", -0.1294, 0.8173, 0.4917], ["H", "4a", -0.0369, 1.0296, 0.6666], ["H", "4a", 0.1936, 0.3512, 0.4173], ["H", "4a", 0.3667, 0.8649, 1.0031], ["N", "4a", 0.3369, 0.1642, 0.1073], ["N", "4a", 0.2385, 0.4019, 0.2064]], "relaxed_in": "r²SCAN+rVV10", "starting_structure": "a measured one from the Crystallography Open Database"}, "values": {"sites": {"C1": {"Vzz_1e21_V_per_m2": 2.71, "asymmetry": 0.35}, "C2": {"Vzz_1e21_V_per_m2": 3.04, "asymmetry": 0.27}, "C3": {"Vzz_1e21_V_per_m2": 2.48, "asymmetry": 0.85}, "C4": {"Vzz_1e21_V_per_m2": 2.51, "asymmetry": 0.79}, "C5": {"Vzz_1e21_V_per_m2": 3.29, "asymmetry": 0.1}, "C6": {"Vzz_1e21_V_per_m2": 3.33, "asymmetry": 0.44}, "C7": {"Vzz_1e21_V_per_m2": 3.1, "asymmetry": 0.38}, "C8": {"Vzz_1e21_V_per_m2": 3.26, "asymmetry": 0.15}, "H1": {"Vzz_1e21_V_per_m2": 2.84, "asymmetry": 0.05, "isotope": "2H", "quadrupole_coupling_size_MHz": 0.196, "highest_NQR_line_MHz": 0.15}, "H2": {"Vzz_1e21_V_per_m2": 2.76, "asymmetry": 0.06, "isotope": "2H", "quadrupole_coupling_size_MHz": 0.191, "highest_NQR_line_MHz": 0.146}, "H3": {"Vzz_1e21_V_per_m2": 2.87, "asymmetry": 0.04, "isotope": "2H", "quadrupole_coupling_size_MHz": 0.198, "highest_NQR_line_MHz": 0.15}, "H4": {"Vzz_1e21_V_per_m2": 2.82, "asymmetry": 0.06, "isotope": "2H", "quadrupole_coupling_size_MHz": 0.195, "highest_NQR_line_MHz": 0.149}, "H5": {"Vzz_1e21_V_per_m2": 2.81, "asymmetry": 0.07, "isotope": "2H", "quadrupole_coupling_size_MHz": 0.194, "highest_NQR_line_MHz": 0.149}, "H6": {"Vzz_1e21_V_per_m2": 2.85, "asymmetry": 0.04, "isotope": "2H", "quadrupole_coupling_size_MHz": 0.197, "highest_NQR_line_MHz": 0.15}, "N1": {"Vzz_1e21_V_per_m2": -10.2, "asymmetry": 0.47, "Vzz_axis": "at 55° to its shortest bond (to C)", "isotope": "14N", "quadrupole_coupling_size_MHz": 5.03, "highest_NQR_line_MHz": 4.36}, "N2": {"Vzz_1e21_V_per_m2": -10.0, "asymmetry": 0.44, "Vzz_axis": "at 55° to its shortest bond (to C)", "isotope": "14N", "quadrupole_coupling_size_MHz": 4.96, "highest_NQR_line_MHz": 4.26}}}, "ground_state": {"method": "r²SCAN+rVV10", "program": "dft", "energy_above_hull_meV_per_atom": 231, "magnetic_order": "none"}, "notes_on_the_results": {"notes": ["By Löwdin's projections, N1's p orbital along the axis of Vzz holds 1.62 electrons, and the two across it 1.12 each on average; N2's p orbital along the axis of Vzz holds 1.62 electrons, and the two across it 1.12 each on average. These counts move charge from anions to cations, so they compare only between sites with like neighbours, and to about 0.03 electron. In our tests such counts followed large changes of a gradient, but not always those of about 10%.", "Where the asymmetry is near 1, Vzz's sign and axis say little.", "The remaining notes are on the crystal's structure and ground state.", "The crystal's relaxation moved far from the starting structure.", "Its volume ends 10% smaller and its cell's a ends 7% shorter than in the measured structure from which it began. The calculation leaves out thermal and zero-point expansion."]}, "run_times": {"this_property": ["r²SCAN+rVV10 single point with electric field gradients (64 atoms, 64 k-points): 32 s on 16 vCPUs (Intel Xeon).", "r²SCAN+rVV10 single point (64 atoms, 64 k-points): 51 s on 16 vCPUs (Intel Xeon).", "Together these used 22 vCPU-minutes."]}}